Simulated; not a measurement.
{"step": "NH2NH* → NHNH* + H*", "face": "Rh(100)", "about": "Part of a network of reactions for the thermal atomic layer deposition of Rh on itself. The slab was cut from the crystal at rev-vdW-DF2's lattice (a = 3.811 Å), and is 7.6 Å thick, with its lowest 60% of atoms held. In rev-vdW-DF2 its surface energy is 14% above that of the lowest face that was tried, (111). In rev-vdW-DF2's tests of this slab with Cl, CO and an adatom, a finer k-mesh than the energies' moved an energy of adsorption by up to 0.01 eV (0.6%), a wider cell (where the site was the same) by 0.007 eV (0.4%), and more held layers by 0.02 eV (1.1%), where the percentages are of those energies' mean size.", "method": "Plane-wave PAW DFT in our DFT code. rev-vdW-DF2 made the structures and vibrations, from starts that learned potentials proposed, and r²SCAN+rVV10, optB88-vdW and RPBE are single points on those structures. optB88-vdW is close kin to rev-vdW-DF2, so their agreement shows little, and RPBE has no dispersion, so it binds large fragments too weakly. A star marks what is adsorbed. Each fragment is alone in its cell on a clean face, where a film that grows is crowded and rough. Energies are electronic, with no zero-point energy unless they say so. The slab is Rh80, with its lowest 48 atoms held, in a cell of 1.16 nm² by 25 Å, with a dipole correction. Its k-mesh is 2×2 shifted for structures and 3×3 for energies, which are extrapolated from a Gaussian smearing of 0.2 eV. Each energy had a search for lower electronic states. rev-vdW-DF2's also tested for a magnet, and the other methods have spin only where it found one. Wavenumbers are with the slab held still, so by the reduced mass the stretch of a bond to one of its atoms is too low, by up to about half where that atom is much the lighter. Reactants and products are each at their lowest found, and apart, from runs that aren't among those timed here. Atoms count as bonded within 1.22 times the sum of their covalent radii plus 0.1 Å, and hollows of different stacking aren't told apart.", "search": "The learned potential PET-MAD began 18 scans and 40 guesses with the bonds half made, and refined the lowest, which it also tried at 24 other places. Another learned potential climbed from 32 copies of the lowest tops. DFT tried 2 of the lowest paths, and a lower one may exist. Moves between sites and conformers are taken to be faster than the step. One calculator jumped between all these structures, which is the likely cause of any warning on its trajectory's energy.", "known_errors": ["Against 15 barriers of small molecules on Ru, Rh, Ir and NiAl, derived from measurements (three are those of functionals that match molecular beams, one of them RPBE), the mean absolute error was 0.41 eV (46% of the mean size) in rev-vdW-DF2, 0.50 (55%) in r²SCAN+rVV10, 0.35 (39%) in optB88-vdW and 0.16 (18%) in RPBE. On average rev-vdW-DF2 put the 7 from the gas 0.56 eV (77%) too low, the 5 splittings on the surface 0.29 eV (31%) too low and the 3 recombinations 0.28 eV (22%) too high. In rev-vdW-DF2, 29 differences between them of over 0.2 eV (0.87 on average) were 58% off, and 86% had the right sign. So rev-vdW-DF2 missed our pass mark (0.2 eV and 25%, with differences under 50% off and 85% right in sign). RPBE met it. Trends between faces are barely tested. No measured case had a halogen, a precursor or a large ligand, or was on Mo or a silicide.", "A random 162 steps were searched again on PET-MAD alone, about three times as hard and from another seed. In rev-vdW-DF2 its top was over 0.1 eV lower (about 14% of a typical barrier) in 24, and that much higher in 11. Only 10 of the lower ones were converged saddles that lead to the products, and those were at most 0.5 eV lower.", "As a test of the program alone, VASP made r²SCAN+rVV10 single points on the same structures for 1099 steps of smaller fragments without spin. Its barriers differed from our DFT code's by a mean 0.004 eV (0.6% of their mean size), and by at most 0.03."], "outcome": "The top is a saddle that was converged on DFT's forces, with a negative curvature along its mode. DFT relaxations from its two sides gave the structures before and after it. Those could stop at 0.05 eV/Å, so either may be a shelf and no true minimum.", "top_above_the_reactants_eV": {"rev-vdW-DF2": 0.62, "r²SCAN+rVV10": 0.62, "optB88-vdW": 0.68, "RPBE": 0.73, "range": "0.11 eV, 17% of their mean size (0.06 eV without RPBE)"}, "reaction_energy_eV": {"rev-vdW-DF2": -0.76, "r²SCAN+rVV10": -0.84, "optB88-vdW": -0.71, "RPBE": -0.63, "range": "0.21 eV, 29% of their mean size (0.13 eV without RPBE)", "signs": "agree"}, "rates": {"about": "By transition-state theory, at kT/h over the highest in free energy of the top and the two sides, with no tunnelling, diffusion or count of equivalent paths. Where two fragments meet, a constant is per site, and is to be multiplied by both coverages. The adsorbate's atoms vibrate harmonically on a rigid slab, with imaginary modes and those under 50 cm⁻¹ raised to that, which understates the entropy of what is loosely bound.", "°C": [200, 300, 400], "forward": {"rev-vdW-DF2_zero_point_change_to_the_top_eV": -0.18, "rev-vdW-DF2_prefactor_over_the_top_at_300_°C_per_s": "6.1e+12", "log10_rate_constant_per_s": {"rev-vdW-DF2": [8.0, 8.9, 9.5], "r²SCAN+rVV10": [8.0, 8.9, 9.5], "optB88-vdW": [7.4, 8.4, 9.1], "RPBE": [6.8, 7.9, 8.7], "range": [1.2, 1.0, 0.8], "range_without_RPBE": [0.6, 0.5, 0.4]}}, "backward": {"rev-vdW-DF2_zero_point_change_to_the_top_eV": -0.01, "rev-vdW-DF2_prefactor_over_the_top_at_300_°C_per_s": "8.3e+12", "log10_rate_constant_per_s": {"rev-vdW-DF2": [-1.6, 1.0, 2.8], "r²SCAN+rVV10": [-2.5, 0.2, 2.1], "optB88-vdW": [-1.7, 0.9, 2.7], "RPBE": [-1.5, 1.0, 2.8], "range": [1.0, 0.8, 0.7], "range_without_RPBE": [0.9, 0.8, 0.7]}}}, "in_rev-vdW-DF2": {"apart": {"NH2NH*": "N to 2 Rh; N to 1 Rh", "H*": "H to 2 Rh", "NHNH*": "N to 2 Rh (×2)"}, "along_the_path": {"before": {"eV_against_the_top_on_the_structures_mesh": -0.6, "parting_N3–H4_Å": 1.03, "bonded": "N to 2 Rh; N to 1 Rh"}, "top": {"eV_against_the_top_on_the_structures_mesh": 0.0, "parting_N3–H4_Å": 1.39, "bonded": "N to 2 Rh (×2); H to 1 Rh"}, "after": {"eV_against_the_top_on_the_structures_mesh": -1.35, "parting_N3–H4_Å": 2.93, "bonded": "N to 2 Rh (×2); H to 2 Rh"}}, "at_the_top": {"bonds_to_the_slab_Å": {"N1–Rh(s)": [2.06, 2.06], "N3–Rh(s)": [2.13, 2.23], "H4–Rh(s)": [1.67]}, "own_bonds_Å": {"N1–H2": 1.03, "N1–N3": 1.43, "N3–H5": 1.03}, "bader_charge_e": -0.31, "bader_charges_e": {"N1": -0.62, "H2": 0.38, "N3": -0.6, "H4": 0.14, "H5": 0.39}, "work_function_eV": {"clean": 5.37, "with_it": 4.59}, "d_band_centre_of_the_bonded_atoms_when_clean_eV": -1.69, "largest_move_of_a_slab_atom_Å": 0.12, "wavenumbers_cm-1": "1109i 261 279 385 389 491 659 683 830 918 1198 1321 1717 3295 3330", "structure_Å": "N1 0.00 0.00 1.48; H2 0.43 -0.01 2.42; N3 -1.43 0.05 1.57; H4 -1.94 -1.23 1.72; H5 -1.74 0.38 2.50; Rh(s) 0.61 -1.38 0.08; Rh(s) 0.61 1.38 0.08; Rh(s) -2.15 -1.43 0.08; Rh(s) -2.11 1.38 0.06"}}, "run_times": ["a search for a fragment's poses with the learned potential PET-MAD (85 atoms): 171 s on 16 vCPUs (Intel Xeon).", "a search for a step's saddles with the learned potential PET-MAD (85 atoms): 931 s on 16 vCPUs (AMD EPYC).", "rev-vdW-DF2 search for a saddle and its ends in our DFT code, with the learned potential PET-MAD choosing the steps (85 atoms): 857 s on 16 vCPUs (AMD EPYC).", "rev-vdW-DF2 relaxation of a slab in our DFT code (80 atoms): 67 s on 16 vCPUs (Intel Xeon).", "rev-vdW-DF2 single point on a slab in our DFT code, with a search for lower electronic states, 3 runs (80 to 85 atoms): 36 to 653 s each on 16 vCPUs (AMD EPYC, Intel Xeon).", "r²SCAN+rVV10 single point on a slab in our DFT code, with a search for lower electronic states, 2 runs (80 to 85 atoms): 157 to 193 s each on 16 vCPUs (AMD EPYC).", "optB88-vdW single point on a slab in our DFT code, with a search for lower electronic states, 2 runs (80 to 85 atoms): 80 to 129 s each on 16 vCPUs (AMD EPYC, Intel Xeon).", "RPBE single point on a slab in our DFT code, with a search for lower electronic states, 2 runs (80 to 85 atoms): 59 to 153 s each on 16 vCPUs (AMD EPYC, Intel Xeon).", "searches for saddles and their ends with a learned potential, and not DFT (85 atoms): 21 s on one shared H100.", "rev-vdW-DF2 force constants of an adsorbate by finite differences in our DFT code (85 atoms): 1,714 s on 16 vCPUs (Intel Xeon)."]}